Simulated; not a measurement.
{"step": "PF* → F* + P*", "face": "Rh(211)", "about": "Part of a network of reactions for the thermal atomic layer deposition of Rh on itself. The slab was cut from the crystal at rev-vdW-DF2's lattice (a = 3.811 Å), and is 8.4 Å thick, with its lowest 50% of atoms held. It has (111) terraces three atoms wide, between (100) steps. In rev-vdW-DF2's tests of this slab with Cl, CO and an adatom, a finer k-mesh than the energies' moved an energy of adsorption by up to 0.02 eV (1.3%), a wider cell (where the site was the same) by 0.006 eV (0.4%), and more held layers by 0.03 eV (1.7%), where the percentages are of those energies' mean size. The clean slab has no moment in rev-vdW-DF2, but r²SCAN+rVV10 has a magnetic state that is 2 meV an atom lower, which isn't used.", "method": "Plane-wave PAW DFT in our DFT code. rev-vdW-DF2 made the structures and vibrations, from starts that learned potentials proposed, and r²SCAN+rVV10, optB88-vdW and RPBE are single points on those structures. optB88-vdW is close kin to rev-vdW-DF2, so their agreement shows little, and RPBE has no dispersion, so it binds large fragments too weakly. A star marks what is adsorbed. Each fragment is alone in its cell on a clean face, where a film that grows is crowded and rough. Energies are electronic, with no zero-point energy unless they say so. The slab is Rh72, with its lowest 36 atoms held, in a cell of 1.07 nm² by 22.5 Å, with a dipole correction. Its k-mesh is 2×2 shifted for structures and 3×3 for energies, which are extrapolated from a Gaussian smearing of 0.2 eV. Each energy had a search for lower electronic states. rev-vdW-DF2's also tested for a magnet, and the other methods have spin only where it found one. Wavenumbers are with the slab held still, so by the reduced mass the stretch of a bond to one of its atoms is too low, by up to about half where that atom is much the lighter. Reactants and products are each at their lowest found, and apart, from runs that aren't among those timed here. Atoms count as bonded within 1.22 times the sum of their covalent radii plus 0.1 Å, and hollows of different stacking aren't told apart.", "search": "The learned potential PET-MAD began 18 scans and 40 guesses with the bonds half made, and refined the lowest, which it also tried at 24 other places. Another learned potential climbed from 32 copies of the lowest tops. DFT tried 2 of the lowest paths, and a lower one may exist. Moves between sites and conformers are taken to be faster than the step. One calculator jumped between all these structures, which is the likely cause of any warning on its trajectory's energy.", "known_errors": ["Against 15 barriers of small molecules on Ru, Rh, Ir and NiAl, derived from measurements (three are those of functionals that match molecular beams, one of them RPBE), the mean absolute error was 0.41 eV (46% of the mean size) in rev-vdW-DF2, 0.50 (55%) in r²SCAN+rVV10, 0.35 (39%) in optB88-vdW and 0.16 (18%) in RPBE. On average rev-vdW-DF2 put the 7 from the gas 0.56 eV (77%) too low, the 5 splittings on the surface 0.29 eV (31%) too low and the 3 recombinations 0.28 eV (22%) too high. In rev-vdW-DF2, 29 differences between them of over 0.2 eV (0.87 on average) were 58% off, and 86% had the right sign. So rev-vdW-DF2 missed our pass mark (0.2 eV and 25%, with differences under 50% off and 85% right in sign). RPBE met it. Trends between faces are barely tested. No measured case had a halogen, a precursor or a large ligand, or was on Mo or a silicide.", "A random 162 steps were searched again on PET-MAD alone, about three times as hard and from another seed. In rev-vdW-DF2 its top was over 0.1 eV lower (about 14% of a typical barrier) in 24, and that much higher in 11. Only 10 of the lower ones were converged saddles that lead to the products, and those were at most 0.5 eV lower.", "As a test of the program alone, VASP made r²SCAN+rVV10 single points on the same structures for 1099 steps of smaller fragments without spin. Its barriers differed from our DFT code's by a mean 0.004 eV (0.6% of their mean size), and by at most 0.03."], "outcome": "The top is a saddle that was converged on DFT's forces, with a negative curvature along its mode. DFT relaxations from its two sides gave the structures before and after it. Those could stop at 0.05 eV/Å, so either may be a shelf and no true minimum.", "top_above_the_reactants_eV": {"rev-vdW-DF2": 0.91, "r²SCAN+rVV10": 0.98, "optB88-vdW": 0.87, "RPBE": 0.99, "range": "0.12 eV, 13% of their mean size (0.11 eV without RPBE)"}, "reaction_energy_eV": {"rev-vdW-DF2": 0.0, "r²SCAN+rVV10": 0.0, "optB88-vdW": -0.05, "RPBE": 0.01, "range": "0.06 eV, of values near zero (0.05 eV without RPBE)", "signs": "too near zero to tell"}, "rates": {"about": "By transition-state theory, at kT/h over the highest in free energy of the top and the two sides, with no tunnelling, diffusion or count of equivalent paths. Where two fragments meet, a constant is per site, and is to be multiplied by both coverages. The adsorbate's atoms vibrate harmonically on a rigid slab, with imaginary modes and those under 50 cm⁻¹ raised to that, which understates the entropy of what is loosely bound.", "°C": [200, 300, 400], "forward": {"rev-vdW-DF2_zero_point_change_to_the_top_eV": -0.03, "rev-vdW-DF2_prefactor_over_the_top_at_300_°C_per_s": "7.2e+12", "log10_rate_constant_per_s": {"rev-vdW-DF2": [3.5, 5.1, 6.3], "r²SCAN+rVV10": [2.7, 4.5, 5.8], "optB88-vdW": [4.0, 5.5, 6.7], "RPBE": [2.6, 4.4, 5.7], "range": [1.4, 1.1, 1.0], "range_without_RPBE": [1.3, 1.0, 0.9]}}, "backward": {"rev-vdW-DF2_zero_point_change_to_the_top_eV": -0.01, "rev-vdW-DF2_prefactor_over_the_top_at_300_°C_per_s": "4.3e+12", "log10_rate_constant_per_s": {"rev-vdW-DF2": [3.0, 4.7, 5.9], "r²SCAN+rVV10": [2.2, 4.0, 5.3], "optB88-vdW": [3.0, 4.7, 5.9], "RPBE": [2.2, 4.1, 5.3], "range": [0.8, 0.7, 0.6], "range_without_RPBE": [0.8, 0.7, 0.6]}}}, "in_rev-vdW-DF2": {"apart": {"PF*": "P to 5 Rh", "F*": "F to 2 Rh", "P*": "P to 5 Rh"}, "along_the_path": {"before": {"eV_against_the_top_on_the_structures_mesh": -0.91, "parting_F1–P2_Å": 1.61, "bonded": "P to 5 Rh"}, "top": {"eV_against_the_top_on_the_structures_mesh": 0.0, "parting_F1–P2_Å": 2.52, "bonded": "F to 1 Rh; P to 4 Rh"}, "after": {"eV_against_the_top_on_the_structures_mesh": -0.9, "parting_F1–P2_Å": 5.05, "bonded": "F to 2 Rh; P to 5 Rh"}}, "at_the_top": {"bonds_to_the_slab_Å": {"F1–Rh(s)": [2.02], "P2–Rh(s)": [2.28, 2.28, 2.33, 2.33]}, "bader_charge_e": -0.38, "bader_charges_e": {"F1": -0.62, "P2": 0.24}, "work_function_eV": {"clean": 5.15, "with_it": 5.46}, "d_band_centre_of_the_bonded_atoms_when_clean_eV": -1.76, "largest_move_of_a_slab_atom_Å": 0.1, "wavenumbers_cm-1": "80i 78 260 269 274 393", "structure_Å": "F1 0.00 0.00 1.32; P2 -1.50 -1.83 0.46; Rh(s) 0.27 0.33 -0.66; Rh(s) -2.20 -0.54 -1.34; Rh(s) -0.09 -2.27 -1.34; Rh(s) -3.69 -2.32 0.06; Rh(s) -1.53 -4.08 0.06"}}, "run_times": ["a search for a fragment's poses with the learned potential PET-MAD (74 atoms): 127 s on 16 vCPUs (AMD EPYC).", "a search for a step's saddles with the learned potential PET-MAD (74 atoms): 587 s on 16 vCPUs (Intel Xeon).", "rev-vdW-DF2 search for a saddle and its ends in our DFT code, with the learned potential PET-MAD choosing the steps (74 atoms): 2,123 s on 16 vCPUs (Intel Xeon).", "rev-vdW-DF2 relaxation of a slab in our DFT code (72 atoms): 34 s on 16 vCPUs (AMD EPYC).", "rev-vdW-DF2 single point on a slab in our DFT code, with a search for lower electronic states, 3 runs (72 to 74 atoms): 15 to 1,113 s each on 16 vCPUs (AMD EPYC, Intel Xeon).", "r²SCAN+rVV10 single point on a slab in our DFT code, with a search for lower electronic states, 2 runs (72 to 74 atoms): 139 to 259 s each on 16 vCPUs (AMD EPYC, Intel Xeon).", "optB88-vdW single point on a slab in our DFT code, with a search for lower electronic states, 2 runs (72 to 74 atoms): 33 to 112 s each on 16 vCPUs (AMD EPYC, Intel Xeon).", "RPBE single point on a slab in our DFT code, with a search for lower electronic states, 2 runs (72 to 74 atoms): 38 to 46 s each on 16 vCPUs (AMD EPYC).", "searches for saddles and their ends with a learned potential, and not DFT (74 atoms): 17 s on one shared H100.", "rev-vdW-DF2 force constants of an adsorbate by finite differences in our DFT code (74 atoms): 228 s on 16 vCPUs (Intel Xeon)."]}